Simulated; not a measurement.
{"material": "amorphous Si₅₅Ge₂₇Mg₁₈ oxide", "family": "silicate glasses and oxynitrides", "design": {"base": "Si", "second": "Mg", "second_percent": 18, "third": "Ge", "third_percent": 27, "fourth": null, "fourth_percent": 0, "nitrogen": 0}, "nominal_atomic_percent": {"Ge": 9.57, "Mg": 6.38, "O": 64.54, "Si": 19.5}, "method": "One cell of this glass, which learned potentials quenched from the melt and DFT then relaxed. One cell's values scatter about the glass's. Springs kept the hot anions from pairing. So fast a quench leaves more disorder than a real glass has, and the composition may really crystallise or unmix. VASP then calculated the cells in r²SCAN+rVV10 at one k-point, without spin. A cell counts as relaxed if no force is over 0.15 eV/Å. A learned potential proposes how the ions follow a strain or a field, and directions in which it slides are pinned. That can leave one cell's modulus a fifth too high. The moduli are Voigt's averages, an upper bound. Neighbours are counted within 1.32 times the cation's usual distance to its three nearest anions, and their means are over the cations. The mean bond length averages each kind of bond's median. The formation energy is from the elements' crystals and molecules, whose runs had their own cutoff and k-meshes, with no correction. The electrons' responses are plain r²SCAN's. The spectrum is of independent electrons on a finer mesh, with the empty bands raised by HSE06's shift. Tauc's line is fitted where α is 30,000 to 200,000 per cm, and no gap is given where it ends well below the cells' lowest transitions. The index is at 633 nm, from ε∞ in a finite field, with that spectrum's dispersion.", "check_against_measurements": {"summary": "Against measurements on dense films and bulk glasses of oxides and oxynitrides, this method's mean error, and its root-mean-square error in a change, were: density 1% low and 5% (45 cases); Young's modulus 18% low and 21% (29 cases); index 1% high and 3% (34 cases); dielectric constant κ 3% low and 37% (76 cases); Tauc gap 13% low and 23% (31 cases, and 1 with no value). Over amorphous materials of all sorts, they were 1% high and 2% for 50 bond lengths, and 1% high and 13% for 53 coordination numbers. No formation energy or thermal conductivity was compared.", "properties": {"density": {"bar": "met", "least_change_taken_as_resolved": "12%"}, "Young's modulus": {"bar": "missed, with an error in a change of 21% (23% among films), against a bar of 11% and 64% for predicting no change", "least_change_taken_as_resolved": "26%"}, "refractive index": {"bar": "missed, with an error in a change of 4.1% among films, against a bar of 3.5% and 19% for predicting no change", "least_change_taken_as_resolved": "7%"}, "dielectric constant κ": {"bar": "missed, with an error in a change of 37% (45% among films), against a bar of 15% and 90% for predicting no change", "least_change_taken_as_resolved": "57%"}, "Tauc gap": {"bar": "missed, with an error in a change of 23%, against a bar of 9% and 39% for predicting no change", "least_change_taken_as_resolved": "26%"}, "mean bond length": {"bar": "missed, with an error in a change of 2.7% among films, against a bar of 2% and 22% for predicting no change", "least_change_taken_as_resolved": "4%"}, "mean coordination number": {"bar": "missed, with an error in a change of 13% (15% among films), against a bar of 10% and 69% for predicting no change", "least_change_taken_as_resolved": "17%"}}}, "atoms_in_the_cell": {"Ge": 10, "Mg": 6, "O": 66, "Si": 20}, "density_g_per_cm3": 2.854, "youngs_modulus_gpa": 62.898, "mean_coordination": 4.111, "mean_bond_length_angstrom": 1.731, "formation_energy_ev_per_atom": -2.595, "bulk_modulus_gpa": 37.916, "shear_modulus_gpa": 25.704, "failures": [], "structure_from_the_learned_potential": {"cubic_cell_side_angstrom": 11.345, "positions_angstrom": {"Ge": [[3.741, 9.105, 0.895], [9.331, 5.002, 8.496], [1.019, 10.364, 1.08], [10.35, 8.509, 5.526], [2.753, 5.725, 6.256], [5.14, 10.673, 5.642], [2.341, 1.191, 10.448], [1.016, 3.561, 4.708], [8.375, 9.687, 11.018], [11.045, 1.335, 8.878]], "Mg": [[9.89, 0.655, 0.935], [8.211, 5.841, 5.5], [1.011, 6.31, 9.052], [11.061, 8.462, 10.522], [6.09, 0.045, 0.227], [4.698, 0.407, 2.764]], "O": [[6.064, 7.597, 4.138], [3.737, 0.279, 4.719], [10.862, 10.158, 0.239], [6.903, 8.657, 1.997], [4.267, 8.301, 2.373], [9.09, 4.082, 10.0], [10.89, 5.532, 8.21], [10.346, 9.809, 4.352], [5.602, 5.068, 8.283], [6.633, 6.937, 0.023], [2.606, 9.49, 7.587], [11.05, 5.333, 1.638], [6.484, 2.892, 10.635], [5.041, 8.944, 6.08], [9.308, 9.415, 9.541], [3.438, 4.829, 9.852], [8.168, 11.202, 0.446], [3.018, 11.248, 9.49], [10.84, 11.091, 8.247], [0.94, 0.277, 4.802], [9.506, 9.126, 6.949], [5.861, 7.597, 8.891], [8.05, 6.193, 8.597], [2.264, 0.667, 6.971], [0.707, 8.491, 6.027], [6.656, 9.442, 10.625], [1.584, 0.606, 0.566], [4.633, 11.132, 7.303], [7.169, 3.787, 1.745], [1.184, 10.083, 2.784], [2.149, 6.857, 7.474], [4.579, 2.717, 8.765], [10.621, 0.496, 2.662], [6.599, 0.32, 5.77], [7.059, 4.95, 4.261], [4.099, 6.498, 5.509], [10.228, 1.667, 10.438], [6.926, 2.068, 7.99], [10.303, 2.575, 7.952], [0.511, 3.365, 3.058], [9.615, 7.057, 5.104], [8.914, 8.187, 0.477], [4.334, 8.211, 10.866], [3.24, 4.386, 7.25], [4.431, 10.68, 1.125], [4.777, 4.157, 0.831], [8.666, 1.77, 6.061], [3.175, 2.518, 11.158], [9.966, 2.983, 1.113], [0.59, 6.685, 10.912], [5.588, 10.224, 3.772], [8.218, 11.202, 7.88], [8.084, 6.202, 2.116], [0.262, 4.069, 10.76], [8.832, 4.325, 6.861], [2.25, 4.934, 0.793], [10.885, 3.188, 5.522], [5.708, 0.55, 9.824], [1.593, 5.177, 5.087], [9.286, 4.219, 3.283], [2.054, 9.089, 0.457], [1.28, 1.899, 9.243], [0.567, 8.284, 8.78], [5.675, 1.628, 1.533], [6.569, 6.757, 6.522], [2.338, 2.475, 5.004]], "Si": [[9.454, 10.204, 8.101], [3.4, 4.111, 0.001], [5.39, 7.459, 5.584], [2.314, 0.885, 5.371], [7.516, 0.985, 6.932], [3.151, 10.984, 7.889], [6.531, 6.365, 8.123], [0.021, 10.875, 3.67], [7.647, 7.419, 1.212], [9.668, 2.938, 6.507], [5.959, 1.999, 9.327], [7.773, 4.77, 2.88], [4.226, 4.252, 8.527], [0.726, 5.332, 0.39], [10.193, 3.275, 10.854], [10.535, 3.958, 2.338], [6.02, 3.069, 0.865], [1.441, 8.404, 7.454], [5.863, 8.028, 10.438], [5.682, 8.741, 3.067]]}}, "structure_relaxed_by_dft": {"cubic_cell_side_angstrom": 11.314, "positions_angstrom": {"Ge": [[3.7, 9.087, 0.881], [9.314, 4.99, 8.476], [0.981, 10.36, 1.103], [10.312, 8.476, 5.504], [2.742, 5.713, 6.237], [5.132, 10.635, 5.624], [2.35, 1.194, 10.438], [1.027, 3.551, 4.686], [8.379, 9.675, 11.008], [11.036, 1.325, 8.846]], "Mg": [[9.846, 0.693, 0.946], [8.184, 5.806, 5.479], [1.017, 6.314, 9.028], [11.047, 8.448, 10.5], [6.067, 0.031, 0.231], [4.68, 0.414, 2.765]], "O": [[6.051, 7.566, 4.109], [3.73, 0.273, 4.715], [10.796, 10.145, 0.245], [6.882, 8.629, 1.974], [4.245, 8.266, 2.349], [9.064, 4.071, 9.982], [10.877, 5.515, 8.188], [10.296, 9.801, 4.355], [5.578, 5.055, 8.256], [6.609, 6.916, 11.312], [2.607, 9.476, 7.552], [11.002, 5.315, 1.639], [6.46, 2.894, 10.593], [5.03, 8.908, 6.062], [9.289, 9.39, 9.519], [3.437, 4.821, 9.84], [8.137, 11.194, 0.46], [3.012, 11.204, 9.488], [10.828, 11.048, 8.209], [0.937, 0.282, 4.816], [9.469, 9.077, 6.935], [5.845, 7.596, 8.845], [8.028, 6.177, 8.584], [2.271, 0.685, 6.976], [0.702, 8.464, 6.001], [6.651, 9.427, 10.605], [1.55, 0.628, 0.574], [4.642, 11.102, 7.291], [7.179, 3.748, 1.731], [1.179, 10.041, 2.801], [2.154, 6.852, 7.456], [4.552, 2.695, 8.736], [10.622, 0.501, 2.649], [6.594, 0.309, 5.742], [7.019, 4.927, 4.247], [4.1, 6.463, 5.492], [10.204, 1.652, 10.404], [6.909, 2.07, 7.963], [10.282, 2.57, 7.93], [0.521, 3.338, 3.036], [9.577, 7.023, 5.068], [8.904, 8.154, 0.476], [4.309, 8.209, 10.815], [3.196, 4.372, 7.246], [4.392, 10.664, 1.122], [4.781, 4.167, 0.853], [8.65, 1.763, 6.029], [3.18, 2.522, 11.158], [9.936, 2.958, 1.115], [0.58, 6.67, 10.885], [5.567, 10.19, 3.751], [8.207, 11.181, 7.863], [8.058, 6.163, 2.09], [0.27, 4.05, 10.744], [8.813, 4.318, 6.836], [2.248, 4.934, 0.817], [10.868, 3.172, 5.499], [5.689, 0.536, 9.798], [1.579, 5.176, 5.061], [9.26, 4.195, 3.296], [2.008, 9.081, 0.443], [1.294, 1.907, 9.226], [0.564, 8.275, 8.755], [5.651, 1.618, 1.517], [6.569, 6.727, 6.493], [2.354, 2.474, 4.987]], "Si": [[9.432, 10.168, 8.076], [3.402, 4.117, 0.025], [5.388, 7.428, 5.559], [2.318, 0.889, 5.373], [7.499, 0.984, 6.906], [3.162, 10.96, 7.882], [6.512, 6.349, 8.096], [0.023, 10.85, 3.683], [7.626, 7.386, 1.193], [9.647, 2.932, 6.482], [5.938, 1.986, 9.295], [7.748, 4.744, 2.872], [4.204, 4.235, 8.505], [0.724, 5.322, 0.402], [10.169, 3.258, 10.827], [10.504, 3.935, 2.341], [6.008, 3.061, 0.858], [1.44, 8.394, 7.428], [5.842, 8.026, 10.393], [5.661, 8.71, 3.043]]}}, "run_times": ["melt and quench on the learned potential PET-MAD-S 1.6 (with VASP's single points, to correct its pressure), 6 runs (98 to 102 atoms): 6,902 to 11,132 s each on 4 vCPUs (AMD EPYC).", "r²SCAN+rVV10 relaxation in VASP, 6 runs (98 to 102 atoms): 479 to 1,460 s each on 16 vCPUs (AMD EPYC, Intel Xeon).", "r²SCAN response to a field in VASP, 4 runs (98 to 102 atoms): 906 to 2,189 s each on 16 vCPUs (AMD EPYC, Intel Xeon).", "r²SCAN response to a field in VASP (again, by damped steps, as the Born charges had missed their sum rule), 3 runs (98 to 102 atoms): 2,632 to 3,063 s each on 16 vCPUs (AMD EPYC).", "r²SCAN+rVV10 force constants in VASP, 4 runs (98 to 102 atoms): 836 to 1,601 s each on 16 vCPUs (AMD EPYC, Intel Xeon).", "r²SCAN+rVV10 elastic constants in VASP, 6 runs (98 to 102 atoms): 1,424 to 2,172 s each on 16 vCPUs (AMD EPYC, Intel Xeon).", "HSE06 levels in VASP, 4 runs (98 to 102 atoms): 235 to 286 s each on 16 vCPUs (AMD EPYC, Intel Xeon).", "r²SCAN optical spectrum in VASP, 4 runs (98 to 102 atoms): 385 to 929 s each on 16 vCPUs (AMD EPYC, Intel Xeon)."]}